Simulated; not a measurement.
{"formula": "Sn5O2(PO4)2", "space_group": "P-1", "property": "Mössbauer parameters", "of": {"nucleus": "119Sn"}, "method": {"name": "r²SCAN", "program": "dft", "known_error": "In our tests its isomer shifts missed 27 measured ones by 0.12 mm/s on average, and its splittings were typically a quarter off, and too large for tin(II)."}, "notes": ["The parameters are for atoms at rest. Velocities are for the γ ray of 23.87 keV. The splitting has the sign of eQVzz, for the excited level's tabulated quadrupole moment Q of −132 mb (Stone, IAEA, INDC(NDS)-0833, 2021). A site's number counts its element's sites in the structure's order.", "The isomer shift is against CaSnO₃ or SnO₂, from the density at the nucleus by a straight line that is fitted to the measured shifts of 27 sites. How well it ranks similar crystals hasn't been tested.", "Spin–orbit coupling is left out, which can move the gradients at and beside Sn. In our tests it moved some heavy elements' by next to nothing, and Bi's in Bi₂Se₃ by over half.", "The remaining notes are on the crystal's structure and ground state.", "The gap in r²SCAN is typically 20 to 30% too narrow, by our tests."], "structure": {"cell": {"a": 7.209, "b": 7.233, "c": 12.994, "alpha": 88.56, "beta": 86.54, "gamma": 61.73}, "sites": [["Sn", "2i", -0.0023, 0.3064, 0.3349], ["Sn", "2i", 0.062, 0.7664, 0.3684], ["Sn", "2i", 0.1964, 0.194, 0.8819], ["Sn", "2i", 0.325, 0.6928, 0.1249], ["Sn", "2i", 0.4432, 0.7828, 0.6414], ["P", "2i", 0.0617, 0.8029, 0.8954], ["P", "2i", 0.4768, 0.2385, 0.6223], ["O", "2i", 0.061, 0.7084, 0.212], ["O", "2i", 0.0792, 0.7089, 0.0062], ["O", "2i", 0.1112, 0.6266, 0.8172], ["O", "2i", 0.1154, 0.9093, 0.6494], ["O", "2i", 0.1673, 0.025, 0.1144], ["O", "2i", 0.2232, 0.8839, 0.8808], ["O", "2i", 0.3194, 0.4737, 0.6134], ["O", "2i", 0.3473, 0.7908, 0.3051], ["O", "2i", 0.3582, 0.1197, 0.6655], ["O", "2i", 0.4105, 0.8519, 0.4824]], "relaxed_in": "r²SCAN", "starting_structure": "a calculated one from the Materials Project"}, "values": {"sites": {"Sn1": {"isomer_shift_mm_per_s": 2.97, "quadrupole_splitting_mm_per_s": 2.43, "Vzz_1e21_V_per_m2": -29.0, "asymmetry": 0.26, "Vzz_axis": "at 40° to its shortest bond (to O)"}, "Sn2": {"isomer_shift_mm_per_s": 2.91, "quadrupole_splitting_mm_per_s": 2.62, "Vzz_1e21_V_per_m2": -29.4, "asymmetry": 0.69, "Vzz_axis": "at 46° to its shortest bond (to O)"}, "Sn3": {"isomer_shift_mm_per_s": 3.25, "quadrupole_splitting_mm_per_s": 2.61, "Vzz_1e21_V_per_m2": -31.1, "asymmetry": 0.24, "Vzz_axis": "at 32° to its shortest bond (to O)"}, "Sn4": {"isomer_shift_mm_per_s": 3.27, "quadrupole_splitting_mm_per_s": 2.65, "Vzz_1e21_V_per_m2": -30.9, "asymmetry": 0.44, "Vzz_axis": "at 35° to its shortest bond (to O)"}, "Sn5": {"isomer_shift_mm_per_s": 3.1, "quadrupole_splitting_mm_per_s": 2.44, "Vzz_1e21_V_per_m2": -28.9, "asymmetry": 0.32, "Vzz_axis": "at 34° to its shortest bond (to O)"}}, "mean_isomer_shift_mm_per_s": 3.1}, "ground_state": {"method": "r²SCAN", "program": "dft", "energy_above_hull_meV_per_atom": 0, "magnetic_order": "none"}, "notes_on_the_results": {"notes": ["By Löwdin's projections, Sn2's valence shell holds 1.64 s and 1.46 p electrons, of which the p orbital along the axis of Vzz holds 0.70 electrons, and the two across it 0.38 each on average; Sn3's valence shell holds 1.72 s and 1.31 p electrons, of which the p orbital along the axis of Vzz holds 0.66 electrons, and the two across it 0.32 each on average; Sn4's valence shell holds 1.73 s and 1.33 p electrons, of which the p orbital along the axis of Vzz holds 0.66 electrons, and the two across it 0.33 each on average. These counts move charge from anions to cations, so they compare only between sites with like neighbours, and to about 0.03 electron. In our tests such counts followed large changes of a gradient, but not always those of about 10%. In a few test crystals an s electron was worth about +3.6 mm/s of shift, and a p electron −0.4."]}, "run_times": {"this_property": ["r²SCAN single point with electric field gradients (34 atoms, 75 k-points): 26 s on 16 vCPUs (AMD EPYC).", "r²SCAN single point (34 atoms, 75 k-points): 32 s on 16 vCPUs (AMD EPYC).", "Together these used 15 vCPU-minutes."]}}